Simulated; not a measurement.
{"formula": "Ti2SbSe2", "space_group": "R-3m", "property": "relaxed structure and formation energy", "method": {"name": "r²SCAN+rVV10", "program": "dft", "known_error": "On layered crystals in our tests, it missed measured formation enthalpies by 0.08 eV per atom and volumes by 1.9% on average. Its competing phases and elements may have used any of our builds. Put on one zero, their energies agreed within 0.13 meV per atom in nine of ten, but about one magnetic run in fifty ended in another state."}, "notes": ["The values with spin–orbit coupling rest on a further run, with no atom moved and the spins started along c. All the others leave it out.", "The hull is built from a list of measured and predicted phases of these elements, in the same method. Most of those were relaxed by a learned potential and then loosely by DFT, which in a few left the potential's cell as it was.", "In our tests the cohesive energies of 22 transition metals missed by 0.4 eV per atom on average, and a compound carries its elements' errors in proportion.", "The states at the Fermi level are averaged over about 0.1 eV.", "Our list of phases has no other structure of this formula, so none was compared.", "r²SCAN+rVV10 can give a metal moments that are too large, or that the real one lacks, and can choose the wrong order."], "caution": "Some of these results are doubtful; see the notes after them.", "values": {"formation_energy_eV_per_atom": -0.944, "energy_above_hull_meV_per_atom": 153, "cohesive_energy_eV_per_atom": 4.55, "band_gap_eV": 0.0, "states_at_fermi_level_per_eV_per_atom": 0.89, "unenhanced_sommerfeld_coefficient_mJ_per_K2_per_mol_of_atoms": 2.1, "density_g_per_cm3": 5.59, "volume_Å3_per_atom": 22.3, "magnetic_order": "antiferromagnetic", "kind_of_order_is_decided_in_this_method": false, "net_moment_μB_per_formula_unit": 0.0, "formation_energy_with_spin_orbit_eV_per_atom": -0.944, "band_gap_with_spin_orbit_eV": 0.0, "states_at_fermi_level_with_spin_orbit_per_eV_per_atom": 0.9, "dimensions_of_bonding": 2, "is_polar": false, "nearest_neighbours_Å": {"Ti–Se": 2.52, "Ti–Sb": 2.85}, "neighbours": {"Ti": "3 Se at 2.52 Å and 3 Sb at 2.85 Å", "Sb": "6 Ti at 2.85 Å [octahedron, angles 80 to 100°]", "Se": "3 Ti at 2.52 Å"}, "shortest_distances_of_other_pairs_Å": {"Ti–Ti": 3.66, "Sb–Sb": 3.66}, "lowest_mixture_of_other_formulas": [{"formula": "Ti3Se4", "space_group": "P6_3/m", "share_of_atoms": 0.7, "formation_energy_eV_per_atom": -1.373, "structure_is_from": "the Materials Project"}, {"formula": "TiSb2", "space_group": "I4/mcm", "share_of_atoms": 0.3, "formation_energy_eV_per_atom": -0.451, "structure_is_from": "the Materials Project"}], "energy_above_that_mixture_meV_per_atom": 153}, "structure": {"cell": {"a": 3.658, "c": 28.868}, "sites": [["Ti", "6c", 0, 0, 0.3996], ["Sb", "3a", 0, 0, 0], ["Se", "6c", 0, 0, 0.2195]], "relaxed_in": "r²SCAN+rVV10", "before_relaxation": {"source": "a guess, made by putting other elements into a structure that a learned potential had relaxed, and scaling its cell", "space_group": "R-3m", "cell": {"a": 3.662, "c": 29.401}, "sites": [["Ti", "6c", 0, 0, 0.3834], ["Sb", "3a", 0, 0, 0], ["Se", "6c", 0, 0, 0.2278]]}}, "notes_on_the_results": {"notes": ["DFT reaches this structure both by itself and after a learned potential has taken the relaxation's first steps. No distortion of lower symmetry was looked for, except any that an order of spins or orbitals brings, so the crystal may be unstable against one.", "The crystal's relaxation moved far from the starting structure.", "Through its 3 Se, Ti shares corners with 6 Ti (Ti–Se–Ti 93°). That count leaves out Sb.", "The strongest bonds, judged by their lengths, form layers, and the shortest contact between those is Se–Se at 3.71 Å.", "The formation energy is relative to ω-Ti (lower in r²SCAN+rVV10 than its usual form), rhombohedral Sb and trigonal Se.", "The magnetic order is undecided, since the lowest states are too close to rank with confidence."]}, "run_times": {"relaxation_and_ground_state": ["The learned potential PET-MAD, first guess at the structure, which DFT may not use (5 atoms): 15 s on 4 vCPUs (AMD EPYC).", "r²SCAN+rVV10 single point, 24 runs: from 5 s (5 atoms, 432 k-points, light settings) to 14 s (10 atoms, 49 k-points, spin-polarised, light settings) on 4 vCPUs (AMD EPYC), summing to 3.5 min.", "r²SCAN+rVV10 single point, 13 runs (spin-polarised, light settings): from 5 s (10 atoms, 196 k-points) to 33 s (20 atoms, 256 k-points) on 16 vCPUs (AMD EPYC), summing to 2.5 min.", "r²SCAN+rVV10 relaxation, 10 runs: from 8 s (10 atoms, 392 k-points, spin-polarised, 2 steps) to 19 s (10 atoms, 200 k-points, spin-polarised, 5 steps) on 16 vCPUs, summing to 2.2 min.", "r²SCAN+rVV10 relaxation, 2 runs (5 atoms): 12 s (169 k-points, 7 steps) and 15 s (432 k-points, 6 steps) on 4 vCPUs (AMD EPYC).", "r²SCAN+rVV10 single point with band energies (10 atoms, 392 k-points, bands at 148 k-points, spin-polarised): 24 s on 16 vCPUs (AMD EPYC).", "r²SCAN+rVV10 single point with density of states (10 atoms, 100 k-points, 800-point k-mesh for the density of states, spin-polarised): 16 s on 16 vCPUs (AMD EPYC).", "r²SCAN+rVV10+SOC single point with density of states (10 atoms, 100 k-points, 800-point k-mesh for the density of states): 31 s on 16 vCPUs (AMD EPYC).", "Together these used 1.9 vCPU-hours."]}}